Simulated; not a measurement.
{"formula": "Rb5KCl6", "space_group": "C2/m", "property": "effective masses", "method": {"name": "r²SCAN+rVV10 without spin–orbit coupling or phonons, as the bare bands' conductivity masses, averaged over each edge's carriers at 300 K", "program": "The DFT code and BoltzTraP2 26.3.1", "known_error": "We have no test on bands as narrow as its holes', whose masses depend strongly on the functional, and whose real carriers often hop as small polarons, while in our tests the electrons' masses of 12 semiconductors were 8% off HSE06's."}, "notes": ["A carrier's mass is the harmonic mean over directions.", "The distance to the next band is the least at one k-point, among the states within 0.1 eV of the edge.", "The remaining notes are on the crystal's structure and ground state.", "The gap of a halide in r²SCAN+rVV10 is typically 25 to 35% too narrow, by our tests."], "structure": {"cell": {"a": 7.959, "b": 13.782, "c": 7.956, "beta": 109.49}, "sites": [["Rb", "2a", 0, 0, 0], ["Rb", "4g", 0, 0.3315, 0], ["Rb", "4h", 0, 0.1663, 0.5], ["K", "2d", 0, 0.5, 0.5], ["Cl", "4i", 0.257, 0, 0.7461], ["Cl", "8j", 0.2442, 0.3373, 0.7451]], "relaxed_in": "r²SCAN+rVV10", "starting_structure": "a calculated one from the Alexandria database"}, "values": {"electron_mass_mₑ": 0.44, "electron_density_of_states_mass_mₑ": 0.43, "effective_density_of_conduction_states_at_300_K_per_cm3": 7.1e+18, "conduction_bottom_at": "Γ", "distance_to_the_next_conduction_band_eV": 1.84, "hole_mass_mₑ": 3.9, "hole_masses_by_direction_mₑ": {"along b": 3.9, "at 5° from [101]": 3.9, "at 5° from [10−1]": 3.9}, "hole_density_of_states_mass_mₑ": 8.8, "effective_density_of_valence_states_at_300_K_per_cm3": 6.5e+20, "valence_top_at": "Γ", "distance_to_the_next_valence_band_eV": 0.0}, "ground_state": {"method": "r²SCAN+rVV10", "program": "dft", "energy_above_hull_meV_per_atom": 7, "magnetic_order": "none"}, "notes_on_the_results": {"notes": ["Three bands meet at the valence top, to within 5 meV."]}, "run_times": {"this_property": ["r²SCAN+rVV10 single point with band energies, 5 runs (12 atoms, 3×3×3 k-mesh): from 12 s (bands at 46 k-points) to 29 s (bands at 320 k-points) on 16 vCPUs (Intel Xeon), summing to 84 s.", "BoltzTraP2, band interpolation and Boltzmann transport (12 atoms, 16 bands, 560 irreducible k-points): 8 s on 4 vCPUs (AMD EPYC).", "Together these used 23 vCPU-minutes."]}}